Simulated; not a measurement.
{"formula": "AgBi2Se3Cl", "space_group": "P2_1/m", "property": "self-trapping of a carrier as a small polaron", "of": {"carrier": "electron"}, "method": {"name": "r²SCAN+rVV10 supercell at one k-point, searched from several distortions in PBEsol, with the carrier's self-interaction avoided by taking its energy from an orbital of the distorted, neutral cell and its forces from a run with a twentieth of it, and corrected for the cell's size", "program": "VASP 6.6.1, with our DFT code for the permittivities, and pydefect 0.10.1 for the correction", "known_error": "In 34 cases in oxides and halides, of which only three were free holes, it agreed with measurement on whether a carrier traps itself."}, "notes": ["A starting distortion around a single atom was calculated for Bi and Ag, and for no other element.", "Only a few of the crystal's bonds and sites were distorted, so a trap elsewhere isn't ruled out.", "The values leave out spin–orbit coupling.", "The remaining notes are on the crystal's structure and ground state.", "r²SCAN+rVV10 puts Cu's and Ag's filled d levels too high, so such a compound's gap is typically 0.6 to 1.1 eV too narrow, and can close.", "With spin–orbit coupling a gap in r²SCAN+rVV10 is usually too narrow, so it needn't be nearer the real one than the gap without."], "values": {"trapping_energy_eV": 0.0}, "structure": {"cell": {"a": 8.025, "b": 4.105, "c": 11.145, "beta": 104.13}, "sites": [["Ag", "2e", 0.0488, 0.25, 0.4136], ["Bi", "2e", 0.1912, 0.25, 0.9329], ["Bi", "2e", 0.5334, 0.25, 0.3425], ["Se", "2e", 0.0458, 0.25, 0.151], ["Se", "2e", 0.2024, 0.25, 0.6649], ["Se", "2e", 0.69, 0.25, 0.5884], ["Cl", "2e", 0.5948, 0.25, 0.9021]], "relaxed_in": "r²SCAN+rVV10", "starting_structure": "a measured one from the Crystallography Open Database"}, "ground_state": {"method": "r²SCAN+rVV10", "program": "our DFT code", "energy_above_hull_meV_per_atom": 0, "magnetic_order": "none"}, "notes_on_the_results": {"notes": ["The supercell has 56 atoms, and its images lie 11.5 Å apart. In that cell, at one mean-value k-point, away from Γ, VASP relaxed five starting distortions with PBEsol, in which none bound the electron, and then the likeliest of them with r²SCAN+rVV10. In r²SCAN+rVV10, at that k-point, the undistorted cell's lowest empty orbital is 60% on Bi, 26% on Se and 11% on Ag, counting only what lies within spheres about the atoms, which would miss much of it if it is s-like.", "No self-trapped electron was found. Held on a pair of Bi that were 4.10 Å apart, it costs 0.77 eV more than a free electron at the conduction-band bottom, and is on the verge of spreading out. So the trapping energy is given as 0. A large polaron, wider than the cell, isn't ruled out."]}, "run_times": {"this_property": ["Our DFT code, r²SCAN single point (14 atoms, 30 k-points): 15 s on 4 vCPUs (AMD EPYC).", "Our DFT code, r²SCAN single point (14 atoms, 120 k-points): 10 s on 16 vCPUs (AMD EPYC).", "Our DFT code, r²SCAN single point with band energies, 2 runs (14 atoms, 70 k-points): 16 s (bands at 79 k-points) and 20 s (bands at 134 k-points) on 16 vCPUs (AMD EPYC).", "Our DFT code, r²SCAN single point with band energies, 3 runs (14 atoms, 70 k-points): from 20 s (bands at 5 k-points) to 22 s (bands at 10 k-points) on 4 vCPUs (AMD EPYC), summing to 63 s.", "Our DFT code, r²SCAN DFPT Γ-point phonons, permittivity and Born charges with their ground state (14 atoms, 70 k-points, 270-point k-mesh for the density and further k-points of its own for the field's response): 5.3 min on 16 vCPUs (AMD EPYC).", "Our DFT code, r²SCAN DFPT Γ-point phonons with their ground state (14 atoms, 240 k-points): 2.6 min on 16 vCPUs (AMD EPYC).", "pydefect, finite-size charge corrections: 7 s on 4 vCPUs (AMD EPYC)."]}}